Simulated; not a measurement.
{"formula": "LaNiCuSn2", "space_group": "P4/nmm", "property": "Bader charges", "method": {"name": "r²SCAN, with Bader's analysis of the density", "program": "our DFT code", "known_error": "In our tests on over 100 crystals, our DFT code's and VASP's mean charges of an element differed by 0.01 e in the median, and by about 0.3 e at most, in perchlorates, where our DFT code's match a calculation with all the electrons."}, "notes": ["Sites are numbered by element in the order of the structure's list, and are given only where an element's atoms differ by 0.05 e or more.", "A Bader charge is not an oxidation state: in a salt it's usually smaller, and in an alloy it also counts how the atoms share the space.", "Our own script averages the atoms' charges, and gives any maximum of the density on a bond between two like atoms of a non-metal or metalloid to those atoms.", "Electrons between the atoms, as in an electride, count as an atom's unless the density has a maximum there.", "The values leave out spin–orbit coupling."], "values": {"mean_charges_e": {"La": 1.52, "Ni": -0.53, "Cu": -0.49, "Sn": -0.25}, "charges_of_unlike_sites_e": {"Sn1": -0.21, "Sn2": -0.29}, "mean_basin_volumes_Å3": {"La": 23.1, "Ni": 16.4, "Cu": 17.3, "Sn": 24.1}}, "structure": {"origin_choice": 2, "cell": {"a": 4.48, "c": 10.449}, "sites": [["La", "2c", 0.25, 0.25, 0.2335], ["Ni", "2a", 0.75, 0.25, 0], ["Cu", "2c", 0.25, 0.25, 0.6375], ["Sn", "2b", 0.75, 0.25, 0.5], ["Sn", "2c", 0.25, 0.25, 0.8838]], "relaxed_in": "r²SCAN", "starting_structure": "a calculated one from the Open Quantum Materials Database"}, "ground_state": {"method": "r²SCAN", "program": "our DFT code", "energy_above_hull_meV_per_atom": 44, "magnetic_order": "none"}, "notes_on_the_results": {"notes": ["The remaining notes are on the crystal's structure and ground state.", "The crystal lies 44 meV per atom above another structure of this formula, one from OQMD in space group P4/nmm too but with its atoms arranged differently."]}, "run_times": {"this_property": ["Our DFT code, r²SCAN single point with Bader charges (10 atoms, 432 k-points): 55 s on 4 vCPUs (Intel Xeon)."]}}